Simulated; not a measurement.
{"formula": "VNi2Cu", "space_group": "P4/mmm", "property": "a calculation that gave no result", "of": {"calculation": "magnetocrystalline anisotropy", "settings": {"functional": "r2SCAN", "self-consistent": false}}, "method": {"name": "magnetocrystalline anisotropy, for the crystal as relaxed in r²SCAN", "program": "dft"}, "caution": "The crystal's structure or ground state is in some doubt; see the notes after the results.", "structure": {"cell": {"a": 2.538, "c": 6.993}, "sites": [["V", "1a", 0, 0, 0], ["Ni", "2h", 0.5, 0.5, 0.2515], ["Cu", "1b", 0, 0, 0.5]], "relaxed_in": "r²SCAN", "starting_structure": "a calculated one from the Alexandria database"}, "ground_state": {"method": "r²SCAN", "program": "dft", "energy_above_hull_meV_per_atom": 90, "magnetic_order": "ferromagnetic", "kind_of_order_is_decided_in_this_method": false}, "notes_on_the_results": {"notes": ["The anisotropy is not settled, since in r²SCAN the moments shrink to 0.10 μB or less, from 0.08 in the ground state.", "The remaining notes are on the crystal's structure and ground state.", "The magnetic order is undecided, since the lowest states are too close to rank with confidence. DFT often gives a metal weak moments that the real one lacks, so this one's may not be real."]}, "run_times": {"this_calculation": ["r²SCAN single point with force-theorem magnetic anisotropy (4 atoms, 972 k-points, spin-polarised): 63 s on 4 vCPUs (Intel Xeon)."]}}